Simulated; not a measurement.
{"formula": "Ag2MgTiSe4", "space_group": "I-4", "property": "Seebeck coefficient against doping and temperature", "of": {"carriers": "holes"}, "method": {"name": "Boltzmann equation at a constant relaxation time, on HSE06's bands with spin–orbit coupling, as our own script fitted them to its levels and r²SCAN's", "program": "The DFT code and BoltzTraP2 26.3.1", "known_error": "In our only tests with gaps over 1 eV in r²SCAN, on three oxides and TiCoSb, whose gaps reach 2.2 eV, it fell short of all 14 measured coefficients, typically by a third."}, "notes": ["BoltzTraP2 interpolated the bands from 210 k-points that symmetry leaves distinct, and misses further points near the edges by about 1 meV.", "Each mass is that of one parabolic band with as many holes and the same conductivity or Seebeck coefficient.", "The values without an axis are for grains of all orientations side by side.", "While one sign of carrier conducts, the coefficient depends on how the relaxation time changes with energy, and not on its length. The second set of values has scattering in proportion to the density of states, which in doped crystals missed measurements by more, nearly always falling short, and sometimes had the wrong sign.", "The highest power factor is sought among the dopings of 10¹⁷ to 10²¹ per cm³ that give the coefficient the carriers' own sign, and leave the Fermi level within 0.5 eV of the gap.", "Doping only moves the Fermi level in the static crystal's bands, which is crude at 10²¹ per cm³. Phonon drag and polarons are left out, and whether the crystal can be so doped or so heated isn't calculated.", "The remaining notes are on the crystal's structure and ground state.", "r²SCAN+rVV10 puts Cu's and Ag's filled d levels too high, so such a compound's gap is typically 0.6 to 1.1 eV too narrow, and can close."], "values": {"net_doping_per_cm3": [1e+18, 1e+19, 1e+20, 1e+21], "seebeck_coefficient_microvolt_per_K": {"300 K": [600, 404, 223, 88], "600 K": [714, 516, 321, 144], "900 K": [765, 567, 370, 180]}, "seebeck_coefficient_with_scattering_by_density_of_states_microvolt_per_K": {"300 K": [490, 295, 128, 19], "600 K": [619, 421, 230, 74], "900 K": [691, 493, 298, 124]}, "seebeck_coefficient_by_axis_microvolt_per_K": {"a": {"300 K": [606, 410, 229, 97], "600 K": [724, 526, 331, 152], "900 K": [773, 575, 378, 186]}, "c": {"300 K": [582, 385, 203, 49], "600 K": [677, 479, 283, 101], "900 K": [726, 528, 330, 140]}}, "conductivity_over_relaxation_time_1e18_per_ohm_m_s": {"300 K": [0.026, 0.26, 2.4, 19], "600 K": [0.019, 0.19, 1.8, 15], "900 K": [0.015, 0.14, 1.4, 13]}, "conductivity_over_relaxation_time_by_axis_1e18_per_ohm_m_s": {"a": {"300 K": [0.029, 0.29, 2.8, 23], "600 K": [0.023, 0.23, 2.2, 19], "900 K": [0.018, 0.18, 1.8, 16]}, "c": {"300 K": [0.02, 0.19, 1.8, 11], "600 K": [0.011, 0.11, 1.1, 7.4], "900 K": [0.0073, 0.073, 0.71, 5.4]}}, "fermi_level_below_the_valence_band_top_eV": {"300 K": [-0.11, -0.04, 0.02, 0.13], "600 K": [-0.29, -0.17, -0.05, 0.1], "900 K": [-0.51, -0.33, -0.15, 0.05]}, "conductivity_mass_in_electron_masses": {"300 K": [1.1, 1.1, 1.2, 1.5], "600 K": [1.5, 1.5, 1.5, 1.8], "900 K": [1.9, 1.9, 2.0, 2.2]}, "seebeck_mass_in_electron_masses": {"300 K": [2.3, 2.3, 2.5, 3.1], "600 K": [2.8, 2.8, 2.8, 2.9], "900 K": [2.7, 2.7, 2.7, 2.7]}, "highest_power_factor_over_relaxation_time_1e10_W_per_m_K2_s": {"300 K": 16, "600 K": 33, "900 K": 40}, "doping_at_that_power_factor_per_cm3": {"300 K": 5e+20, "600 K": 7e+20, "900 K": 1e+21}, "seebeck_coefficient_at_that_power_factor_microvolt_per_K": {"300 K": 125, "600 K": 166, "900 K": 183}, "gap_of_these_bands_eV": 2.02}, "structure": {"cell": {"a": 5.984, "c": 11.459}, "sites": [["Ag", "2a", 0, 0, 0], ["Ag", "2c", 0, 0.5, 0.25], ["Mg", "2b", 0, 0, 0.5], ["Ti", "2d", 0, 0.5, 0.75], ["Se", "8g", 0.2267, 0.2622, 0.6303]], "relaxed_in": "r²SCAN+rVV10", "starting_structure": "a calculated one from the Alexandria database"}, "ground_state": {"method": "r²SCAN+rVV10", "program": "dft", "energy_above_hull_meV_per_atom": 90, "magnetic_order": "none"}, "notes_on_the_results": {"notes": ["The bands are r²SCAN's, corrected by a fit to HSE06's own levels at 36 k-points. Near the edges the fit misses a point that is left out of it by about 5 meV, on average.", "The bands have a gap of 2.02 eV, against a gap of 1.33 eV in r²SCAN with spin–orbit coupling.", "Within 0.3 eV of their top, the valence bands have maxima at a point near k = (0.47, 0.03, 0) (4 valleys, in one spin–orbit branch), at a point near k = (0.47, 0.03, 0) (4 valleys, in one spin–orbit branch, 0.04 eV lower), at the zone-boundary point k = (0.5, 0.5, 0) (2 valleys, 0.12 eV lower), at a point near k = (0.5, 0.5, 0.17) (4 valleys, in one spin–orbit branch, 0.20 eV lower) and further off at other points. Here k is in the reciprocal axes of the conventional cell. Valleys with a barrier of under 15 meV between them count as one. Where the coupling parts the spins, a valley that is named for a point may lie beside it."]}, "run_times": {"this_property": ["r²SCAN single point, 2 runs (8 atoms): 6 s (4×4×4 k-mesh) and 16 s (200 k-points) on 4 vCPUs (AMD EPYC).", "r²SCAN single point with band energies, 3 runs (8 atoms, 4×4×4 k-mesh): from 8 s (bands at 42 k-points) to 14 s (bands at 30 k-points) on 4 vCPUs (AMD EPYC), summing to 34 s.", "r²SCAN+SOC single point with band energies, 5 runs (8 atoms, 4×4×4 k-mesh): from 9 s (bands at 29 k-points) to 53 s (bands at 89 k-points) on 16 vCPUs, summing to 2.8 min.", "r²SCAN+SOC single point with band energies (8 atoms, 4×4×4 k-mesh, bands at 5 k-points): 29 s on 4 vCPUs (Intel Xeon).", "Gaussian-process model of a hybrid's correction to the bands, 3 runs: 2 to 3 s each on 4 vCPUs (Intel Xeon), summing to 7 s.", "HSE06+SOC single point with band energies, 2 runs (8 atoms, 16 k-points, light settings): 2.7 min (bands at 13 k-points) and 3.0 min (bands at 18 k-points) on 16 vCPUs (Intel Xeon).", "BoltzTraP2, band interpolation and Boltzmann transport (8 atoms, 18 bands, 210 irreducible k-points): 7 s on 4 vCPUs (Intel Xeon).", "BoltzTraP2, band interpolation and search for valleys (8 atoms, 18 bands, 210 irreducible k-points): 3 s on 4 vCPUs (Intel Xeon).", "Together these used 2.4 vCPU-hours."]}}